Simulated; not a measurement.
{"formula": "AgMgGaSe3", "space_group": "Cm", "property": "band gap under pressure", "method": {"name": "r²SCAN+rVV10, from cells of slightly less and more volume with the shape and atoms relaxed, at 0 K", "program": "dft", "known_error": "In our tests of r²SCAN on nine mostly stiff crystals without moments, the gap's dE/d ln V was on average 1.0 eV from the measured one and its dE/dP 7 meV per GPa, though a soft crystal's error per GPa can be many times that."}, "notes": ["The remaining notes are on the crystal's structure and ground state.", "r²SCAN+rVV10 puts Cu's and Ag's filled d levels too high, so such a compound's gap is typically 0.6 to 1.1 eV too narrow, and can close."], "values": {"gap_slope_with_pressure_meV_per_GPa": 49.9, "gap_slope_with_log_volume_eV": -2.77, "least_direct_gap_slope_with_log_volume_eV": -2.91, "hydrostatic_bulk_modulus_GPa": 55.6}, "structure": {"cell": {"a": 13.7, "b": 4.051, "c": 6.013, "beta": 115.65}, "sites": [["Ag", "2a", 0, 0, 0], ["Mg", "2a", 0.3271, 0, 0.3167], ["Ga", "2a", 0.6588, 0, 0.6695], ["Se", "2a", 0.1665, 0, 0.4377], ["Se", "2a", 0.4977, 0, 0.7179], ["Se", "2a", 0.8182, 0, 0.0538]], "relaxed_in": "r²SCAN+rVV10", "starting_structure": "a calculated one, made by putting other elements into a structure from the Materials Project or the Crystallography Open Database and relaxing it with the learned potential PET-OMat"}, "ground_state": {"method": "r²SCAN+rVV10", "program": "dft", "energy_above_hull_meV_per_atom": 37, "band_gap_eV": 0.74, "magnetic_order": "none"}, "notes_on_the_results": {"notes": ["With 2% less and more volume (steps of 0.02 in ln V), and the shape and atoms relaxed, the pressure changes by +1.16 and −1.06 GPa, which is a bulk modulus of 55.6 GPa. Each 1% of volume changes a by 0.34%, b by 0.41% and c by 0.26%, and the angles too.", "The r²SCAN+rVV10 gap changes by +57 meV when squeezed and by −54 meV when stretched, so dE/d ln V is −2.77 eV and dE/dP is 49.9 meV per GPa.", "The least direct gap changes by +60 meV when squeezed and by −57 meV when stretched, so its dE/d ln V is −2.91 eV and its dE/dP is 52.3 meV per GPa."]}, "run_times": {"this_property": ["r²SCAN+rVV10 relaxation in a fixed cell, 7 runs (6 atoms, 243 k-points): from 7 s (2 steps) to 16 s (6 steps) on 16 vCPUs (AMD EPYC), summing to 87 s.", "r²SCAN+rVV10 single point with band energies, 3 runs (6 atoms, bands at 75 k-points): from 9 s (144 k-points) to 17 s (135 k-points) on 4 vCPUs (AMD EPYC), summing to 35 s.", "Together these used 26 vCPU-minutes."]}}